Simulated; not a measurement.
{"material": "amorphous SiO₂/largely crystalline HfO₂ with an oxide layer of 75% Lu and 25% Sr", "family": "dipole layers between amorphous silica and largely crystalline hafnia", "design": {"dopant": "Lu", "codopant": "Sr", "share": 25}, "added_cations_1e14_per_cm2": {"Lu": 5.44, "Sr": 1.81}, "method": "Learned potentials made this structure. NEP89 quenched the two films, and PET-MAD relaxed them, and then, with every mass set to 25 u, melted the middle of the stack at 5000 K, held it at 3200 K for 4.5 ps, cooled it to 1400 K in 9 ps and then to 100 K, and relaxed it. r²SCAN at 500 eV (PAW, Γ point, dipole correction) then relaxed it for up to 12 steps, towards 0.12 eV/Å. Atoms tagged 0 stayed where the potentials put them, and those tagged 2 moved as one body. The undoped stacks' and crystalline oxides' values were calculated beforehand in the DFT code, with the same PAW files. A threshold shift is the vacuum step of a blank, which is the same stack with a layer of HfO₂, less this stack's.", "check_against_measurements": "This method missed its check: for six elements, differences between mean shifts were 0.32 V off, where 0.25 was allowed and predicting no change gives 0.44. That supports a large change's direction, and not its size. The other quantities are unchecked. No measured shift was compared for Lu. Measured with Sr alone, in other stacks: the most negative of five caps of unknown dose (Kirsch et al., Applied Physics Letters, 2008), whose shifts were 0.25 to 0.6 V in size (Sivasubramani et al., VLSI Symposium 2007).", "limits": "There is no silicon channel, gate metal or fixed charge, and the layer was put at the interface by hand. The potentials have no explicit long-range electrostatics. PET-MAD's energies favour large dipoles more than r²SCAN's do, so it probably exaggerates differences between layers. The slab's free faces can set its gap. The melt's height is fixed by an assumed volume for each oxide, which the added thickness mostly repeats.", "note": "This is one small glass. Its step scatters from glass to glass by 0.6 to 1.2 V, depending on the layer, so only the mean of many is a prediction. A state's shares are as the DFT code divides it among the atoms, and another division would give other shares.", "zero_of_the_shifts": "The blank only adds HfO₂ to HfO₂, which should shift nothing, yet its vacuum step lies 0.26 ± 0.05 V from that of the stack with no layer, for an unknown cause. So the zero of these shifts is unsure by about that much, and those from the blank were mostly more negative than the measured ones.", "threshold_shift_of_all_cells_V": {"mean": -0.418, "standard_error": 0.079, "cells": 126, "mean_from_the_stack_with_no_layer": -0.154}, "r2SCAN": {"vacuum_step_hafnia_less_silica_eV": -0.105, "slab_gap_eV": 3.975, "highest_filled_state_shares": {"O": 0.96, "Si": 0.0, "Hf": 0.04, "Lu": 0.0, "Sr": 0.0}, "lowest_empty_state_shares": {"O": 0.67, "Si": 0.16, "Hf": 0.06, "Lu": 0.09, "Sr": 0.02}, "threshold_shift_V": -0.643, "largest_force_left_eV_per_angstrom": 0.265, "dopants": {"Lu": {"effective_coordination_number": 4.81, "oxygen_bond_angstrom": 2.192, "share_of_its_oxygens_on_Si": 0.61, "share_of_its_oxygens_on_Hf": 0.64}, "Sr": {"effective_coordination_number": 6.22, "oxygen_bond_angstrom": 2.555, "share_of_its_oxygens_on_Si": 0.86, "share_of_its_oxygens_on_Hf": 0.43}}, "Si_O_Si_bridges": 38, "oxygens_on_one_Si": 20, "O_O_bonds": 0}, "structure_from_the_learned_potentials": {"cell_angstrom": [10.5, 10.5, 29.0], "elements": "O Si Si O Si Si O O O O O O O O Si Si O Si O O Si O Si O O O O O O O O O Si Si Si Si O Si O O O O O O O O O Si Si Si O O Si O Si Si Si O O Si O Si O O O O O O O O Si O O O O Hf O Hf Hf O O Hf O O Hf O O O O O O O O O Hf O O O O Hf Hf O Hf Hf Hf O O Hf O Hf O O Hf Hf Hf O Hf O Hf Hf O Hf O O O O O O O O O O O O Hf O O Hf O O Hf Hf O O O O O O Lu O Lu O O Lu Sr Lu Lu O Sr O O Lu O", "tags": "0011110101001001111010101000011110000011100111111000010001011110000010012121122121112112222211121212122112222122222112121111111221211112222112121111111111111111111", "positions_angstrom": [[3.792, 8.636, 7.741], [7.759, 6.128, 6.008], [9.632, 2.942, 9.465], [5.168, 9.33, 12.322], [0.429, 8.533, 9.17], [1.348, 0.171, 13.358], [2.529, 9.743, 5.812], [4.058, 5.341, 9.958], [0.84, 8.974, 7.615], [9.83, 7.182, 9.248], [9.82, 1.981, 8.143], [0.315, 0.647, 6.123], [1.669, 7.912, 10.026], [5.934, 2.507, 5.717], [5.158, 8.145, 8.482], [5.761, 2.857, 11.78], [5.374, 1.576, 12.621], [3.192, 1.01, 9.186], [4.684, 4.022, 12.051], [5.305, 6.587, 8.1], [7.725, 8.757, 14.566], [7.894, 6.068, 7.619], [4.562, 5.555, 11.542], [7.062, 10.428, 5.672], [7.213, 3.454, 12.359], [6.581, 5.103, 5.56], [7.075, 1.338, 7.869], [5.059, 8.904, 5.434], [7.426, 7.683, 5.599], [5.015, 8.299, 10.074], [6.748, 7.461, 14.761], [0.652, 4.564, 14.832], [8.579, 2.569, 12.17], [0.003, 4.905, 6.146], [1.467, 10.311, 6.896], [2.9, 5.617, 5.941], [6.392, 8.9, 7.739], [5.436, 4.038, 6.025], [0.572, 3.142, 10.176], [2.006, 3.899, 12.115], [6.048, 2.688, 10.175], [0.161, 3.307, 5.993], [8.515, 2.015, 5.82], [7.515, 8.674, 10.898], [6.834, 10.117, 14.627], [0.721, 9.328, 12.574], [2.871, 2.246, 10.226], [10.136, 4.866, 13.602], [6.059, 1.403, 9.157], [7.073, 1.446, 6.251], [10.377, 5.223, 7.745], [4.625, 1.343, 8.449], [3.629, 8.592, 6.105], [8.955, 4.488, 9.517], [6.535, 8.962, 6.1], [9.963, 1.967, 6.523], [4.356, 5.309, 8.364], [8.55, 8.595, 13.157], [9.2, 5.596, 5.425], [1.685, 2.58, 11.288], [3.194, 10.259, 10.152], [6.064, 9.253, 10.962], [10.206, 9.756, 9.859], [1.372, 5.433, 5.473], [4.016, 4.548, 5.354], [2.956, 5.472, 7.566], [5.168, 4.098, 7.64], [2.117, 0.875, 7.97], [8.604, 1.161, 12.907], [3.246, 7.139, 5.533], [9.157, 5.873, 8.598], [3.552, 5.678, 15.488], [4.335, 7.424, 23.646], [10.417, 6.116, 18.311], [0.837, 10.238, 23.602], [6.125, 8.105, 19.358], [3.316, 6.335, 12.259], [0.837, 3.619, 22.112], [4.337, 8.87, 22.124], [1.067, 3.514, 19.642], [6.089, 5.034, 21.63], [2.464, 4.948, 13.898], [1.213, 0.751, 19.188], [2.938, 10.316, 13.302], [4.336, 3.618, 22.114], [6.936, 1.224, 17.163], [9.094, 8.828, 15.5], [6.088, 10.283, 21.64], [0.836, 4.984, 23.586], [7.834, 10.238, 23.601], [7.839, 4.985, 23.587], [2.587, 5.032, 21.631], [9.709, 8.969, 18.154], [3.204, 3.314, 14.487], [2.567, 9.701, 19.438], [7.834, 2.18, 23.642], [0.775, 8.766, 20.086], [7.834, 7.425, 23.645], [4.309, 3.625, 19.971], [6.085, 6.28, 23.216], [6.827, 5.762, 13.779], [4.334, 2.178, 23.645], [0.837, 8.872, 22.127], [2.742, 2.567, 19.217], [5.878, 4.894, 19.427], [2.587, 2.504, 21.829], [9.587, 7.757, 21.835], [7.836, 8.871, 22.125], [9.585, 10.284, 21.645], [4.456, 3.684, 15.981], [6.085, 7.757, 21.834], [2.586, 10.285, 21.642], [9.586, 6.279, 23.217], [9.585, 1.037, 23.226], [2.586, 6.28, 23.216], [7.563, 3.78, 19.875], [9.424, 7.313, 19.443], [0.836, 2.18, 23.641], [5.194, 0.278, 17.115], [6.086, 1.033, 23.223], [4.332, 8.896, 20.031], [9.81, 10.413, 19.594], [9.286, 3.225, 17.014], [1.501, 7.82, 15.266], [3.8, 0.775, 18.542], [2.754, 3.449, 17.45], [7.561, 6.53, 19.343], [9.585, 2.505, 21.831], [4.34, 10.236, 23.598], [8.025, 8.961, 20.038], [4.337, 4.984, 23.587], [5.966, 9.051, 17.696], [2.336, 8.793, 17.691], [0.654, 0.288, 14.821], [7.759, 2.757, 18.158], [9.587, 5.032, 21.629], [6.084, 2.505, 21.83], [7.835, 3.619, 22.112], [2.587, 7.758, 21.834], [5.962, 6.197, 11.998], [4.891, 0.187, 13.981], [2.586, 1.035, 23.224], [8.748, 1.39, 19.147], [0.836, 7.424, 23.646], [5.907, 3.828, 17.685], [5.965, 4.47, 14.874], [8.78, 2.115, 10.591], [9.718, 3.565, 12.744], [0.521, 4.252, 17.704], [0.512, 5.986, 12.759], [9.025, 9.957, 11.521], [4.834, 1.625, 15.554], [1.123, 1.386, 12.246], [0.558, 9.229, 16.508], [8.708, 1.193, 15.355], [3.009, 8.822, 11.521], [3.479, 7.706, 16.277], [4.308, 9.543, 15.627], [1.402, 5.585, 10.398], [6.251, 0.184, 10.188], [8.83, 5.711, 14.03], [10.4, 7.776, 13.835], [5.005, 6.54, 18.749]]}, "structure_after_r2SCAN": {"cell_angstrom": [10.5, 10.5, 29.0], "elements": "O Si Si O Si Si O O O O O O O O Si Si O Si O O Si O Si O O O O O O O O O Si Si Si Si O Si O O O O O O O O O Si Si Si O O Si O Si Si Si O O Si O Si O O O O O O O O Si O O O O Hf O Hf Hf O O Hf O O Hf O O O O O O O O O Hf O O O O Hf Hf O Hf Hf Hf O O Hf O Hf O O Hf Hf Hf O Hf O Hf Hf O Hf O O O O O O O O O O O O Hf O O Hf O O Hf Hf O O O O O O Lu O Lu O O Lu Sr Lu Lu O Sr O O Lu O", "tags": "0011110101001001111010101000011110000011100111111000010001011110000010012121122121112112222211121212122112222122222112121111111221211112222112121111111111111111111", "positions_angstrom": [[3.792, 8.636, 7.741], [7.759, 6.128, 6.008], [9.676, 2.93, 9.485], [5.324, 9.26, 12.274], [0.438, 8.529, 9.16], [1.432, 0.098, 13.244], [2.529, 9.743, 5.812], [4.036, 5.353, 9.94], [0.84, 8.974, 7.615], [9.841, 7.186, 9.228], [9.82, 1.981, 8.143], [0.315, 0.647, 6.123], [1.666, 7.892, 10.016], [5.934, 2.507, 5.717], [5.158, 8.145, 8.482], [5.861, 2.867, 11.702], [5.417, 1.562, 12.468], [3.195, 1.013, 9.188], [4.784, 4.021, 11.948], [5.305, 6.587, 8.1], [7.7, 8.727, 14.497], [7.894, 6.068, 7.619], [4.629, 5.546, 11.49], [7.062, 10.428, 5.672], [7.316, 3.393, 12.304], [6.581, 5.103, 5.56], [7.075, 1.338, 7.869], [5.059, 8.904, 5.434], [7.426, 7.683, 5.599], [5.024, 8.285, 10.064], [6.648, 7.48, 14.858], [0.779, 4.559, 14.836], [8.656, 2.478, 12.2], [0.003, 4.905, 6.146], [1.467, 10.311, 6.896], [2.9, 5.617, 5.941], [6.392, 8.9, 7.739], [5.436, 4.038, 6.025], [0.615, 3.141, 10.188], [2.1, 3.975, 12.086], [6.144, 2.716, 10.094], [0.161, 3.307, 5.993], [8.515, 2.015, 5.82], [7.588, 8.638, 10.64], [6.905, 10.135, 14.525], [0.569, 9.373, 12.506], [2.913, 2.257, 10.211], [10.236, 4.76, 13.613], [6.065, 1.401, 9.144], [7.073, 1.446, 6.251], [10.377, 5.223, 7.745], [4.625, 1.343, 8.449], [3.629, 8.592, 6.105], [8.985, 4.482, 9.523], [6.535, 8.962, 6.1], [9.963, 1.967, 6.523], [4.356, 5.309, 8.364], [8.262, 8.287, 13.008], [9.2, 5.596, 5.425], [1.772, 2.635, 11.314], [3.213, 10.238, 10.112], [6.151, 9.213, 10.882], [10.233, 9.778, 9.816], [1.372, 5.433, 5.473], [4.016, 4.548, 5.354], [2.956, 5.472, 7.566], [5.168, 4.098, 7.64], [2.117, 0.875, 7.97], [8.674, 1.042, 12.883], [3.246, 7.139, 5.533], [9.157, 5.873, 8.598], [3.832, 5.827, 15.451], [4.769, 7.426, 23.238], [10.789, 6.075, 17.915], [1.271, 10.24, 23.193], [6.612, 8.159, 19.038], [3.424, 6.386, 12.224], [1.271, 3.62, 21.703], [4.771, 8.872, 21.716], [1.429, 3.472, 19.31], [6.523, 5.035, 21.222], [2.53, 5.304, 13.943], [1.61, 0.669, 18.765], [3.0, 10.162, 13.12], [4.77, 3.619, 21.706], [7.202, 1.271, 16.851], [9.157, 8.813, 15.24], [6.523, 10.285, 21.232], [1.27, 4.986, 23.178], [8.268, 10.239, 23.193], [8.273, 4.987, 23.178], [3.021, 5.034, 21.222], [10.164, 8.902, 17.741], [3.32, 3.596, 14.328], [2.983, 9.632, 19.056], [8.268, 2.182, 23.234], [1.19, 8.705, 19.679], [8.268, 7.426, 23.237], [4.731, 3.657, 19.578], [6.52, 6.282, 22.808], [6.988, 5.919, 13.611], [4.768, 2.18, 23.236], [1.271, 8.874, 21.719], [3.12, 2.557, 18.946], [6.32, 4.923, 19.039], [3.021, 2.505, 21.421], [10.021, 7.759, 21.427], [8.27, 8.873, 21.717], [10.019, 10.286, 21.237], [4.65, 3.727, 15.73], [6.52, 7.759, 21.425], [3.02, 10.286, 21.234], [10.02, 6.28, 22.808], [10.019, 1.038, 22.817], [3.02, 6.281, 22.808], [7.981, 3.8, 19.493], [9.872, 7.284, 19.07], [1.27, 2.182, 23.233], [5.485, 0.338, 16.811], [6.52, 1.034, 22.815], [4.778, 8.862, 19.637], [10.237, 10.39, 19.175], [9.645, 3.163, 16.662], [1.488, 7.407, 14.791], [4.18, 0.78, 18.292], [3.098, 3.43, 17.175], [7.977, 6.545, 18.996], [10.019, 2.507, 21.423], [4.774, 10.238, 23.19], [8.47, 8.971, 19.621], [4.771, 4.985, 23.179], [6.319, 9.05, 17.337], [2.915, 8.585, 17.369], [0.958, 0.143, 14.788], [8.123, 2.757, 17.805], [10.021, 5.034, 21.221], [6.518, 2.506, 21.422], [8.269, 3.621, 21.704], [3.021, 7.76, 21.426], [6.048, 6.216, 11.842], [4.966, 0.156, 13.806], [3.02, 1.036, 22.816], [9.108, 1.301, 18.686], [1.27, 7.426, 23.237], [6.313, 3.887, 17.328], [6.114, 4.592, 14.576], [8.86, 2.072, 10.607], [9.8, 3.404, 12.864], [0.908, 4.202, 17.278], [0.507, 5.848, 12.64], [9.039, 9.895, 11.466], [4.969, 1.68, 15.315], [1.241, 1.41, 12.262], [1.154, 8.873, 16.191], [9.098, 0.937, 15.29], [3.125, 8.729, 11.432], [4.664, 7.598, 16.396], [4.499, 9.577, 15.468], [1.42, 5.54, 10.333], [6.263, 0.176, 10.164], [8.938, 5.656, 14.017], [10.286, 7.654, 13.61], [5.502, 6.608, 18.221]]}, "run_times": ["melt and quench of 2 cells with the learned potential PET-MAD, 64 runs (163 atoms): 2,035 to 5,457 s each on 4 vCPUs (AMD EPYC, Intel Xeon).", "r²SCAN relaxation, 127 runs (163 atoms): 138 to 1,285 s each on 16 vCPUs (AMD EPYC, Intel Xeon).", "HSE06 single point, 4 runs (163 atoms): 678 to 1,212 s each on 16 vCPUs (Intel Xeon)."]}